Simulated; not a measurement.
{"formula": "Sr3PdIn2", "space_group": "Pnma", "property": "plasma frequency and Fermi velocity", "method": {"name": "r²SCAN", "program": "The DFT code and BoltzTraP2 26.3.1", "known_error": "In our tests on 28 metals, its plasma frequencies missed the measured ones by 13% in the median and were mostly too high, most of all in the magnets Fe and FeSn, at 1.7 and 2.6 times the measured."}, "notes": ["BoltzTraP2 interpolated the bands from 854 irreducible k-points. The sums over the Fermi surface are at 300 K, without spin–orbit coupling. The plasma frequency is Drude's, unscreened. All electrons are taken to have one mean free path λ, which isn't calculated. Correlations that make electrons heavier are left out."], "values": {"plasma_frequency_eV": 2.37, "rms_fermi_velocity_1e5_m_per_s": 3.12, "resistivity_times_mean_free_path_1e-16_ohm_m2": 29.8, "lowest_plasma_frequency_eV": 1.49, "highest_plasma_frequency_eV": 3.46, "resistivity_times_mean_free_path_along_best_axis_1e-16_ohm_m2": 15.1, "resistivity_times_mean_free_path_along_worst_axis_1e-16_ohm_m2": 64.5}, "structure": {"cell": {"a": 13.302, "b": 4.657, "c": 13.166}, "sites": [["Sr", "4c", 0.0533, 0.25, 0.1197], ["Sr", "4c", 0.2198, 0.25, 0.7992], ["Sr", "4c", 0.3911, 0.25, 0.053], ["Pd", "4c", 0.12, 0.25, 0.3712], ["In", "4c", 0.2926, 0.25, 0.4975], ["In", "4c", 0.4733, 0.25, 0.804]], "relaxed_in": "r²SCAN", "starting_structure": "a calculated one from the Alexandria database"}, "ground_state": {"method": "r²SCAN", "program": "dft", "energy_above_hull_meV_per_atom": 50, "magnetic_order": "none"}, "notes_on_the_results": {"notes": ["The plasma frequency is 3.46 eV along b, 1.63 along a and 1.49 along c, with a root mean square of 2.37. On their own k-mesh, these sums have 0.75 states per eV and atom at the Fermi level.", "The resistivity times λ is 15.1 × 10⁻¹⁶ Ω m² along b, 53.3 along a and 64.5 along c, with a harmonic mean of 29.8."]}, "run_times": {"this_property": ["r²SCAN single point with band energies, 9 runs (24 atoms, 81 k-points): from 20 s (bands at 60 k-points) to 3.0 min (bands at 320 k-points) on 16 vCPUs, summing to 14 min.", "BoltzTraP2, band interpolation and Boltzmann transport, 5 runs (24 atoms, 16 bands): from 2 s (24 irreducible k-points) to 6 s (854 irreducible k-points) on 4 vCPUs (AMD EPYC), summing to 18 s.", "Together these used 3.7 vCPU-hours."]}}